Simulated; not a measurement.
{"formula": "Y5Mg4Ga", "space_group": "P4/mmm", "property": "electric field gradients and quadrupole couplings", "method": {"name": "r²SCAN", "program": "dft", "known_error": "In our tests on 74 crystals, none a known magnet or with a U, 83 quadrupole couplings lay typically 10% from the measured ones, but small ones can be far off, and in four salts with nearly degenerate d orbitals Fe's Mössbauer splittings were mostly 1.6 to 3 times too large."}, "notes": ["The gradients are for atoms at rest. Vzz is the tensor's principal value of largest size. A coupling is the size of eQVzz/h, for the isotope's tabulated quadrupole moment Q (Stone, IAEA, INDC(NDS)-0833, 2021). A site's number counts its element's sites in the structure's order.", "The gradients are those of the magnetic state, whose order, uneven filling of the orbitals or slight distortion can give a site a gradient or an asymmetry that the structure's symmetry forbids. Where it makes a site's atoms differ, the largest is given. An NQR line leaves out the hyperfine field of that order, which would split it."], "caution": "The crystal's structure or ground state is in some doubt; see the notes after the results.", "structure": {"cell": {"a": 3.73, "c": 19.11}, "sites": [["Y", "1a", 0, 0, 0], ["Y", "2g", 0, 0, 0.2067], ["Y", "2g", 0, 0, 0.4114], ["Mg", "2h", 0.5, 0.5, 0.1035], ["Mg", "2h", 0.5, 0.5, 0.3074], ["Ga", "1d", 0.5, 0.5, 0.5]], "relaxed_in": "r²SCAN", "starting_structure": "a calculated one from the Alexandria database"}, "values": {"sites": {"Y1": {"Vzz_1e21_V_per_m2": -0.98, "asymmetry": 0.0}, "Y2": {"Vzz_1e21_V_per_m2": -0.43, "asymmetry": 0.0}, "Y3": {"Vzz_1e21_V_per_m2": -0.14, "asymmetry": 0.0}, "Mg1": {"Vzz_1e21_V_per_m2": -0.11, "asymmetry": 0.0, "isotope": "25Mg", "quadrupole_coupling_size_MHz": 0.522, "highest_NQR_line_MHz": 0.157}, "Mg2": {"Vzz_1e21_V_per_m2": 0.47, "asymmetry": 0.0, "isotope": "25Mg", "quadrupole_coupling_size_MHz": 2.25, "highest_NQR_line_MHz": 0.674}, "Ga": {"Vzz_1e21_V_per_m2": -2.79, "asymmetry": 0.0, "Vzz_axis": "along c", "isotope": "69Ga", "quadrupole_coupling_size_MHz": 11.6, "highest_NQR_line_MHz": 5.78}}}, "ground_state": {"method": "r²SCAN", "program": "dft", "energy_above_hull_meV_per_atom": 24, "magnetic_order": "ferromagnetic", "kind_of_order_is_decided_in_this_method": false}, "notes_on_the_results": {"notes": ["By Löwdin's projections, Ga's p orbital along the axis of Vzz holds 1.00 electrons, and the two across it 0.80 each on average. These counts move charge from anions to cations, so they compare only between sites with like neighbours, and to about 0.03 electron. In our tests such counts followed large changes of a gradient, but not always those of about 10%.", "At Y1, Y2, Y3, Mg1 and Mg2, a coarser mesh of k-points may change the gradient by up to a quarter, or by 0.04 × 10²¹ V/m² where it is small.", "The remaining notes are on the crystal's structure and ground state.", "The magnetic order is undecided, since a rougher run with opposed spins, which are slight within the atomic spheres, ended near or below parallel spins and wasn't followed up. DFT often gives a metal weak moments that the real one lacks, so this one's may not be real."]}, "run_times": {"this_property": ["r²SCAN single point with electric field gradients, 2 runs (10 atoms, spin-polarised): 34 s (864 k-points) and 49 s (1,452 k-points) on 16 vCPUs (AMD EPYC).", "r²SCAN single point (10 atoms, 507 k-points, spin-polarised): 28 s on 16 vCPUs (AMD EPYC).", "Together these used 30 vCPU-minutes."]}}